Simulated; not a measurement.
{"formula": "Pd5Se8", "space_group": "F-43m", "property": "phonon-limited electrical resistivity", "method": {"name": "An attempt at harmonic phonons and their coupling to the electrons by linear response in r²SCAN, without spin–orbit coupling, and then at the Boltzmann equation, whose result our own script scales to the converged plasma energy", "program": "dft"}, "notes": ["The DFT code relaxed the crystal again in r²SCAN, where its volume is the same. Linear response gave its harmonic phonons and their coupling to the electrons, on a mesh that stands for a supercell 15 Å wide. The electrons' smearing of 0.4 eV, with which the phonons were calculated, can hide a weak charge-density wave. For the sums over the Fermi surface, the phonons and their coupling were interpolated onto a much denser mesh."], "caution": "Some of these results are doubtful; see the notes after them.", "structure": {"cell": {"a": 10.49}, "sites": [["Pd", "4a", 0, 0, 0], ["Pd", "16e", 0.3768, 0.3768, 0.3768], ["Se", "16e", 0.1359, 0.1359, 0.1359], ["Se", "16e", 0.6158, 0.6158, 0.6158]], "relaxed_in": "r²SCAN", "starting_structure": "a calculated one from the Alexandria database"}, "values": {"resistivity_300K_microohm_cm": null}, "ground_state": {"method": "r²SCAN", "program": "dft", "energy_above_hull_meV_per_atom": 45, "magnetic_order": "none"}, "notes_on_the_results": {"notes": ["No value is given. It is a semimetal or a poor metal, with a plasma energy of 1.5 eV in r²SCAN, whose few carriers depend too much on the functional and the mesh.", "The run's numbers follow all the same. They may be far off.", "By the Boltzmann equation, phonons give a perfect crystal 139 μΩ cm at 300 K.", "Carriers, in r²SCAN: a plasma energy of 1.47 eV, 0.35 states per eV per atom at the Fermi level, and a root mean square speed of 0.23 × 10⁶ m/s.", "Scattering: λ = 0.28, and λ_tr = 0.30 with each collision counted by how much it turns the current. Half of λ_tr comes from phonons under 15.7 meV. The lifetime, by Drude's formula, is 16.3 fs.", "In μΩ cm, the resistivity is 1207 λ_tr over the square of the plasma energy in eV, times 0.96 for how fully 300 K excites the phonons, and times 0.87 for the rest: the current favours the states that scatter least, and the bands change within kT of the Fermi level. With only the temperature and the phonons' excitation changed, as in Ziman's formula, it rises by 0.361% per K at 300 K, and falls to 22.5 μΩ cm at 77 K, where that formula errs high. Half of the resistivity at 77 K comes from phonons under 12.5 meV.", "The mean free path, weighted by the current, is 5.85 nm. A square wire 8 nm wide along an edge of the cubic cell would have 227 μΩ cm, if its walls scatter every electron diffusely. Wires in other directions may differ: in our two tests on cubic metals, they gave up to 7% more in NiAl, and about twice as much in ReO₃.", "By Drude's formula, the resistivity is scaled from the plasma energy on the Fermi surface's mesh to the converged one. The mean free path isn't scaled, and its change with the mesh isn't given. With an eighth of the points on the mesh for the Fermi surface, the resistivity comes out within 1%, and the wire's differs by under 1%. The full mesh's density of states is within 3% of the converged one. The phonons' own mesh wasn't refined."], "on_the_method": {"known_error": "In our tests it gave 0.35 to 1.6 times the measured resistivities of 37 compounds, and typically 0.85 times. Those runs had passed the checks that this one failed."}}, "run_times": {"this_property": ["r²SCAN single point, 2 runs (13 atoms): 6 s (3×3×3 k-mesh) and 21 s (7×7×7 k-mesh) on 4 vCPUs (Intel Xeon).", "r²SCAN relaxation (13 atoms, 5×5×5 k-mesh, 2 steps): 31 s on 4 vCPUs (Intel Xeon Platinum 8175M).", "r²SCAN DFPT electron–phonon coupling with its ground state, Boltzmann resistivity and Eliashberg equations (13 atoms, 4×4×4 k-mesh, 2×2×2 q-mesh, 12×12×12 fine k- and q-mesh): 3.8 min on 60 vCPUs (AMD EPYC).", "Together these used 3.8 vCPU-hours."]}}